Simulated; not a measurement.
{"formula": "Nb4Pt", "space_group": "C2/m", "property": "plasma frequency and Fermi velocity", "method": {"name": "r²SCAN", "program": "The DFT code and BoltzTraP2 26.3.1", "known_error": "In our tests on 28 metals, its plasma frequencies missed the measured ones by 13% in the median and were mostly too high, most of all in the magnets Fe and FeSn, at 1.7 and 2.6 times the measured."}, "notes": ["BoltzTraP2 interpolated the bands from 1796 irreducible k-points. The sums over the Fermi surface are at 300 K, without spin–orbit coupling. The plasma frequency is Drude's, unscreened. All electrons are taken to have one mean free path λ, which isn't calculated. Correlations that make electrons heavier are left out."], "structure": {"cell": {"a": 13.403, "b": 4.663, "c": 2.778, "beta": 96.86}, "sites": [["Nb", "4i", 0.2033, 0, 0.812], ["Nb", "4i", 0.4024, 0, 0.5744], ["Pt", "2a", 0, 0, 0]], "relaxed_in": "r²SCAN", "starting_structure": "a calculated one from the Alexandria database"}, "values": {"plasma_frequency_eV": 4.78, "rms_fermi_velocity_1e5_m_per_s": 4.43, "resistivity_times_mean_free_path_1e-16_ohm_m2": 10.2, "lowest_plasma_frequency_eV": 4.56, "highest_plasma_frequency_eV": 5.13, "resistivity_times_mean_free_path_along_best_axis_1e-16_ohm_m2": 8.87, "resistivity_times_mean_free_path_along_worst_axis_1e-16_ohm_m2": 11.0}, "ground_state": {"method": "r²SCAN", "program": "dft", "energy_above_hull_meV_per_atom": 127, "magnetic_order": "none"}, "notes_on_the_results": {"notes": ["The plasma frequency is 5.13 eV at 10° from c, 4.64 at 10° from the normal to the bc plane and 4.56 along b, with a root mean square of 4.78. On their own k-mesh, these sums have 0.77 states per eV and atom at the Fermi level.", "The resistivity times λ is 8.87 × 10⁻¹⁶ Ω m² at 5° from c and 11.0 across that direction, with a harmonic mean of 10.2."]}, "run_times": {"this_property": ["r²SCAN single point with band energies, 3 runs (5 atoms, 528 k-points): from 18 s (bands at 237 k-points) to 23 s (bands at 320 k-points) on 4 vCPUs (AMD EPYC), summing to 62 s.", "r²SCAN single point with band energies, 2 runs (5 atoms, 528 k-points): 7 s (bands at 651 k-points) and 10 s (bands at 1,796 k-points) on 16 vCPUs (AMD EPYC).", "BoltzTraP2, band interpolation and Boltzmann transport, 3 runs (5 atoms, 6 bands): from 9 s (651 irreducible k-points) to 20 s (1,796 irreducible k-points) on 4 vCPUs (Intel Xeon), summing to 39 s.", "Together these used 11 vCPU-minutes."]}}